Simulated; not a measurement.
{"formula": "Zr2Pt3", "space_group": "Cmcm", "property": "relaxed structure and formation energy", "method": {"name": "r²SCAN", "program": "our DFT code", "known_error": "On alloys and other crystals with few anions or none in our tests, it missed measured formation enthalpies by 0.05 eV per atom and volumes by 1.5% on average. Its competing phases and elements may have used any of our builds. Put on one zero, their energies agreed within 0.13 meV per atom in nine of ten, but about one magnetic run in fifty ended in another state."}, "notes": ["A learned potential took the relaxation's first steps, and DFT finished it. No distortion of lower symmetry was looked for, except any that an order of spins or orbitals brings, so the crystal may be unstable against one.", "The values with spin–orbit coupling rest on a further run, with no atom moved. All the others leave it out. In our tests on six compounds, our DFT code and VASP differed by 0.01 eV per atom on average in the coupling's effect on the formation energy.", "The hull is built from a list of measured and predicted phases of these elements, in the same method. Most of those were relaxed by a learned potential and then loosely by DFT, which in a few left the potential's cell as it was.", "In our tests the cohesive energies of 22 transition metals missed by 0.4 eV per atom on average, and a compound carries its elements' errors in proportion.", "The states at the Fermi level are averaged over about 0.1 eV.", "A label such as Pt1 counts that element's sites, in the structure's order.", "The formation energy is relative to ω-Zr (lower in r²SCAN than its usual form) and fcc Pt."], "values": {"formation_energy_eV_per_atom": -1.144, "energy_above_hull_meV_per_atom": 38, "cohesive_energy_eV_per_atom": 6.83, "band_gap_eV": 0.0, "states_at_fermi_level_per_eV_per_atom": 0.47, "unenhanced_sommerfeld_coefficient_mJ_per_K2_per_mol_of_atoms": 1.12, "density_g_per_cm3": 14.18, "volume_Å3_per_atom": 17.98, "magnetic_order": "none", "formation_energy_with_spin_orbit_eV_per_atom": -1.114, "band_gap_with_spin_orbit_eV": 0.0, "states_at_fermi_level_with_spin_orbit_per_eV_per_atom": 0.47, "dimensions_of_bonding": 3, "is_polar": false, "nearest_neighbours_Å": {"Zr–Pt": 2.76}, "neighbours": {"Zr": "9 Pt at 2.76 to 3.11 Å and 5 Zr (1 at 3.26, 2 at 3.41 and 2 at 3.58 Å)", "Pt1": "8 Zr (2 at 2.84, 4 at 2.96 and 2 at 3.11 Å) and 4 Pt (2 at 2.88 and 2 at 3.20 Å) [distorted anticuboctahedron]", "Pt2": "5 Zr (3 at 2.76, 1 at 2.81 and 1 at 2.86 Å) and 5 Pt (1 at 2.88, 2 at 2.94 and 2 at 2.96 Å)"}, "lowest_mixture_of_other_formulas": [{"formula": "Zr7Pt10", "space_group": "Cmce", "share_of_atoms": 0.927, "formation_energy_eV_per_atom": -1.187, "structure_is_from": "the Materials Project"}, {"formula": "ZrPt3", "space_group": "P6_3/mmc", "share_of_atoms": 0.073, "formation_energy_eV_per_atom": -1.119, "structure_is_from": "the Materials Project"}], "energy_above_that_mixture_meV_per_atom": 38}, "structure": {"cell": {"a": 14.725, "b": 4.973, "c": 4.91}, "sites": [["Zr", "8g", 0.1107, 0.2376, 0.25], ["Pt", "4c", 0, 0.7059, 0.25], ["Pt", "8g", 0.1953, 0.7318, 0.25]], "relaxed_in": "r²SCAN", "before_relaxation": {"source": "a guess, made by putting other elements into a structure that a learned potential had relaxed, and scaling its cell", "space_group": "Cmcm", "cell": {"a": 15.062, "b": 4.982, "c": 4.897}, "sites": [["Zr", "8g", 0.1089, 0.2273, 0.25], ["Pt", "4c", 0, 0.7062, 0.25], ["Pt", "8g", 0.1932, 0.7192, 0.25]]}}, "notes_on_the_results": {"notes": ["Another structure of this formula, one built by analogy in space group I4/mmm, lies 4 meV per atom above the crystal, which counts as a tie, and has nearly the same volume.", "No lower state came from starting with parallel or opposed spins."]}, "run_times": {"relaxation_and_ground_state": ["The learned potential PET-MAD, first guess at the structure, which DFT may not use (10 atoms): 13 s on 4 vCPUs (AMD EPYC).", "Our DFT code, r²SCAN single point, 9 runs (10 atoms): from 11 s (192 k-points, light settings) to 29 s (200 k-points, spin-polarised, light settings) on 4 vCPUs (AMD EPYC), summing to 2.9 min.", "Our DFT code, r²SCAN single point, 3 runs (spin-polarised, light settings): from 10 s (10 atoms, 200 k-points) to 19 s (20 atoms, 96 k-points) on 16 vCPUs (AMD EPYC), summing to 43 s.", "Our DFT code, r²SCAN relaxation (10 atoms, 216 k-points, 5 steps): 11 s on 16 vCPUs (AMD EPYC).", "Our DFT code, r²SCAN single point with band energies (10 atoms, 240 k-points, bands at 238 k-points): 12 s on 16 vCPUs (AMD EPYC).", "Our DFT code, r²SCAN single point with density of states (10 atoms, 100 k-points, 800-point k-mesh for the density of states): 11 s on 16 vCPUs (AMD EPYC).", "Our DFT code, r²SCAN+SOC single point with density of states (10 atoms, 100 k-points, 800-point k-mesh for the density of states): 25 s on 16 vCPUs (AMD EPYC).", "Together these used 40 vCPU-minutes."]}}